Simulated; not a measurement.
{"formula": "BP", "space_group": "F-43m", "property": "a dopant's or impurity's charge states, levels and formation energy", "of": {"defect": "interstitial As"}, "series": ["Guests between the atoms in BP (F-43m)", "As between the atoms in different crystals"], "results": {"r²SCAN": {"method": {"name": "r²SCAN supercell at one k-point, searched from several starting structures in PBEsol, with more supplied afterwards, corrected for its size, and set against HSE06's band edges, with the energies of the states that are stable or nearly so from a larger supercell of 128 atoms at four k-points", "program": "VASP 6.6.1 for the supercells and the alignment of the band edges, and our DFT code for the host's permittivities, gap in HSE06 and competing phases, with our own scripts for the search, the relaxations and the size correction", "known_error": "As it's run here, against 10 measured levels of interstitials (all in Si or Ge), this method was 0.08 eV off on average, or 7% of the gap (18% at worst), where guessing mid-gap is 27% off. Any that it didn't find in the gap (2) count as at its edge. That passed our mark. The tests of the method as it's run here weren't blind: the calculation, and our rules for which values count, were refined after results on those cases had been seen, though nothing was fitted to them. Formation energies were checked only for 8 interstitial 3d metals in Si, and were 0.43 eV (16%) from measured ones on average, and mostly too low.", "formation_energies": "They are VASP's, all raised by 0.02 eV, which is our DFT code's difference from it on single points at a charge of 0, each with its own elements. That is because VASP's PAW files here are lighter."}, "values": {"host_band_gap_in_HSE06_eV": 1.96, "stable_charges": [3, 2, 0, -1], "further_charges_may_be_stable": true, "transition_levels": [{"charges": "+3/+2", "above_valence_band_eV": 0.12, "below_conduction_band_eV": 1.85}, {"charges": "+2/0", "above_valence_band_eV": 0.5, "below_conduction_band_eV": 1.46}, {"charges": "0/-1", "above_valence_band_eV": 1.15, "below_conduction_band_eV": 0.81}], "formation_energy_with_fermi_level_at_valence_band_top_eV": {"+3": 7.54, "+2": 7.65, "+1": 8.22, "0": 8.66, "-1": 9.81}, "formation_energy_with_fermi_level_in_mid_gap_eV": 8.66, "growth_for_these_energies": {"favours_the_defect": "most", "chemical_potentials_from_elements_at_0_K_eV": {"As": 0.0}, "in_equilibrium_with": ["elemental As"]}, "unpaired_electrons": {"+3": 0, "+2": 1, "0": 1, "-1": 0}, "capture_of_a_carrier": {"check_of_the_relaxation_energy": {"method": "r²SCAN in VASP, on its own structures, corrected for each cell's size", "in_the_first_supercell_at_one_k_point_eV": 0.22, "in_128_atoms_with_four_k_points_eV": 0.15, "note": "If the defect's level is nearly degenerate, those four can hide a real Jahn–Teller distortion, and that cell's value may itself be too low."}, "doubt": "In r²SCAN a larger supercell with four k-points makes the relaxation energy 32% lower. If the defect's level is nearly degenerate, those four can hide a real Jahn–Teller distortion, and that cell's value may itself be too low. Neither cell's value is known to be right. This capture's own is the first cell's, so it and the distance, Huang–Rhys factor, barrier and emission that go with it can't be trusted. The zero-phonon line doesn't depend on it.", "charge_before": -1, "captures": "hole", "zero_phonon_line_eV": 1.15, "relaxation_energy_eV": 0.22, "mean_phonon_energy_meV": 48, "huang_rhys_factor": null, "classical_barrier_to_nonradiative_capture_eV": null, "emission_peak_if_radiative_eV": null, "emission_width_at_300_K_eV": null}}, "bader_charges": {"method": "Bader's partition of r²SCAN's density in our DFT code, on VASP's structures and spins, in units of e. They are usually much smaller than formal charges.", "doubt": "For this defect, or for many in silicon, our DFT code warned of the partition, or left some electrons in basins without a nucleus. So all these charges may be far off.", "by_the_cell's_charge": {"+3": {"guest": 0.11, "nearest_neighbours": [{"element": "P", "count": 4, "mean_charge": -0.7, "in_the_perfect_crystal": -0.67}]}, "+2": {"guest": 0.15, "nearest_neighbours": [{"element": "B", "count": 1, "mean_charge": 0.66, "in_the_perfect_crystal": 0.67}, {"element": "P", "count": 4, "mean_charge": -0.73, "in_the_perfect_crystal": -0.67}]}, "0": {"guest": -0.14, "nearest_neighbours": [{"element": "B", "count": 4, "mean_charge": 0.6, "in_the_perfect_crystal": 0.67}]}, "−1": {"guest": -0.15, "nearest_neighbours": [{"element": "B", "count": 4, "mean_charge": 0.62, "in_the_perfect_crystal": 0.67}]}}}, "second_code": {"method": "Our DFT code repeated the stable states in r²SCAN as single points on VASP's structures and spins, with its own PAW files and its own energies of the elements. It then searched each for a lower electronic state, with the spin free and the atoms held. The structures, the band edges, any change in a larger supercell and any hydrogen-like estimate are taken from the first calculation, so those aren't checked.", "levels_above_valence_band": {"(+3/+2)": {"VASP_eV": 0.12, "dft_eV": 0.1, "difference_as_percent_of_the_gap": -0.6}, "(+2/0)": {"VASP_eV": 0.5, "dft_eV": 0.48, "difference_as_percent_of_the_gap": -1.0}, "(0/−1)": {"VASP_eV": 1.15, "dft_eV": 1.11, "difference_as_percent_of_the_gap": -2.1}}, "formation_energy_from_the_elements_in_mid_gap": {"VASP_eV": 8.64, "dft_eV": 8.66, "difference_as_percent": 0.2}, "search_by_charge": {"+3": "It found no state more than 0.05 eV lower.", "+2": "It found no state more than 0.05 eV lower.", "0": "It found no state more than 0.05 eV lower.", "−1": "It found no state more than 0.05 eV lower."}}, "g0w0": {"method": "Our DFT code ran G₀W₀ from r²SCAN, without spin–orbit coupling, on the host's own cell, with a k-mesh of 5×5×5, and on the defect's closed shells, with the supercell's 54 sites and one k-point. A closed shell's quasiparticle gives the level with the atoms held, and our own code corrects that for the cell's size, taking its charge as a point. VASP's energy of the relaxation that follows is added where an electron leaves, and subtracted where one arrives. A level that takes several electrons at once is the mean of its steps. These levels weren't converged in the cell's size or checked against measurements, and a d or f level can depend strongly on the functional from which G₀W₀ starts.", "host's_gap_eV": 2.15, "levels": {"(+3/+2)": {"r²SCAN's_level_as_percent_of_HSE06's_gap": 6, "G₀W₀'s_level_above_its_valence_band_eV": 0.09, "as_percent_of_its_gap": 4, "steps": [{"from_charge": 3, "to_charge": 2, "G₀W₀'s_level_with_the_atoms_held_eV": 0.55, "r²SCAN's_relaxation_energy_eV": 0.35, "change_in_a_larger_supercell_eV": -0.1}]}, "(0/−1)": {"r²SCAN's_level_as_percent_of_HSE06's_gap": 59, "G₀W₀'s_level_above_its_valence_band_eV": 1.19, "as_percent_of_its_gap": 55, "steps": [{"from_charge": -1, "to_charge": 0, "G₀W₀'s_level_with_the_atoms_held_eV": 1.05, "r²SCAN's_relaxation_energy_eV": 0.22, "further_fall_to_the_orientation_as_found_eV": 0.12, "note": "That relaxation is to the final state as relaxed again from its copy nearest the initial structure. The further fall is probably an artefact of this supercell and its k-point. It enters the level as a relaxation does, since the larger supercell's change counts from the orientation as found.", "change_in_a_larger_supercell_eV": -0.21}]}}}}, "HSE06": {"method": {"name": "HSE06 supercell at one k-point, with the atoms relaxed from where r²SCAN left them after a search in PBEsol, and from the structures that were supplied afterwards, and corrected for its size, with r²SCAN's changes of energy in a larger supercell of 128 atoms at four k-points", "program": "Our DFT code, after the semilocal runs in VASP 6.6.1, with our own scripts for the search, the relaxations and the size correction", "known_error": "As it's run here, against 9 measured levels of interstitials (all in Si or Ge), this method was 0.13 eV off on average, or 12% of the gap (28% at worst), where guessing mid-gap is 26% off. Any that it didn't find in the gap (2) count as at its edge. That missed our pass mark, since it lacked over a fifth of the levels. It gave no value for 1 more. The tests of the method as it's run here weren't blind: the calculation, and our rules for which values count, were refined after results on those cases had been seen, though nothing was fitted to them."}, "values": {"host_band_gap_eV": 1.96, "stable_charges": [3, 2, 1, 0, -1], "further_charges_may_be_stable": true, "transition_levels": [{"charges": "+3/+2", "above_valence_band_eV": 0.06, "below_conduction_band_eV": 1.9}, {"charges": "+2/+1", "above_valence_band_eV": 0.35, "below_conduction_band_eV": 1.62}, {"charges": "+1/0", "above_valence_band_eV": 0.45, "below_conduction_band_eV": 1.51}, {"charges": "0/-1", "above_valence_band_eV": 1.01, "below_conduction_band_eV": 0.95}], "capture_of_a_carrier": {"check_of_the_relaxation_energy": {"method": "r²SCAN in VASP, on its own structures, corrected for each cell's size", "in_the_first_supercell_at_one_k_point_eV": 0.22, "in_128_atoms_with_four_k_points_eV": 0.15, "note": "If the defect's level is nearly degenerate, those four can hide a real Jahn–Teller distortion, and that cell's value may itself be too low."}, "doubt": "In r²SCAN a larger supercell with four k-points makes the relaxation energy 32% lower. If the defect's level is nearly degenerate, those four can hide a real Jahn–Teller distortion, and that cell's value may itself be too low. Neither cell's value is known to be right. This capture's own is the first cell's, so it and the distance, Huang–Rhys factor, barrier and emission that go with it can't be trusted. The zero-phonon line doesn't depend on it.", "charge_before": -1, "captures": "hole", "zero_phonon_line_eV": 1.01, "relaxation_energy_eV": 0.22, "mean_phonon_energy_meV": 50, "huang_rhys_factor": null, "classical_barrier_to_nonradiative_capture_eV": null, "emission_peak_if_radiative_eV": null, "emission_width_at_300_K_eV": null}}}, "DD-RSH-CAM": {"method": {"name": "DD-RSH-CAM supercell at one k-point, with the atoms relaxed from where r²SCAN left them after a search in PBEsol, and from the structures that were supplied afterwards, and corrected for its size, with r²SCAN's changes of energy in a larger supercell of 128 atoms at four k-points", "program": "Our DFT code, after the semilocal runs in VASP 6.6.1, with our own scripts for the search, the relaxations and the size correction", "known_error": "As it's run here, against 9 measured levels of interstitials (all in Si or Ge), this method was 0.23 eV off on average, or 20% of the gap (54% at worst), and mostly too high, where guessing mid-gap is 26% off. Any that it didn't find in the gap (2) count as at its edge. That missed our pass mark, since it lacked over a fifth of the levels. It gave no value for 1 more. The tests of the method as it's run here weren't blind: the calculation, and our rules for which values count, were refined after results on those cases had been seen, though nothing was fitted to them."}, "values": {"host_band_gap_eV": 1.95, "stable_charges": [3, 2, 1, 0, -1], "further_charges_may_be_stable": true, "transition_levels": [{"charges": "+3/+2", "above_valence_band_eV": 0.06, "below_conduction_band_eV": 1.89}, {"charges": "+2/+1", "above_valence_band_eV": 0.3, "below_conduction_band_eV": 1.65}, {"charges": "+1/0", "above_valence_band_eV": 0.48, "below_conduction_band_eV": 1.47}, {"charges": "0/-1", "above_valence_band_eV": 1.05, "below_conduction_band_eV": 0.91}], "capture_of_a_carrier": {"check_of_the_relaxation_energy": {"method": "r²SCAN in VASP, on its own structures, corrected for each cell's size", "in_the_first_supercell_at_one_k_point_eV": 0.22, "in_128_atoms_with_four_k_points_eV": 0.15, "note": "If the defect's level is nearly degenerate, those four can hide a real Jahn–Teller distortion, and that cell's value may itself be too low."}, "doubt": "In r²SCAN a larger supercell with four k-points makes the relaxation energy 32% lower. If the defect's level is nearly degenerate, those four can hide a real Jahn–Teller distortion, and that cell's value may itself be too low. Neither cell's value is known to be right. This capture's own is the first cell's, so it and the distance, Huang–Rhys factor, barrier and emission that go with it can't be trusted. The zero-phonon line doesn't depend on it.", "charge_before": -1, "captures": "hole", "zero_phonon_line_eV": 1.05, "relaxation_energy_eV": 0.19, "mean_phonon_energy_meV": 53, "huang_rhys_factor": null, "classical_barrier_to_nonradiative_capture_eV": null, "emission_peak_if_radiative_eV": null, "emission_width_at_300_K_eV": null}}}}, "agreement": "The functionals r²SCAN, HSE06 and DD-RSH-CAM agree that this defect can turn positive (a donor level) or negative (an acceptor level), but not on its charges: in r²SCAN it is stable at a charge of +3, +2, 0 and −1; in HSE06 and DD-RSH-CAM at +3, +2, +1, 0 and −1. A level counts here however deep it is, and needn't dope the crystal. Further charges may be stable in each. Of the levels that can be compared, (0/−1) differs most: r²SCAN, HSE06 and DD-RSH-CAM put it 59%, 52% and 54% of the way up their gaps, and differ by 7% of the gap. These results aren't independent: they share the structures that were supplied, the hybrids otherwise start from r²SCAN's structures and spins, or from each other's, and try no other charge, and r²SCAN takes HSE06's band edges.", "formation_energy_from_the_elements_in_mid_gap": {"about": "The guest comes from its element at 0 K, and any atom that it replaces returns to its own, so no compound limits their chemical potentials. The Fermi level is in the middle of HSE06's gap, and each method has its own lowest charge there. The elements have r²SCAN's structures and magnetic orders in each method, but for weak moments and moves worth under 0.05 eV, and any change that r²SCAN found in a larger supercell is added in each. Unless it's noted otherwise, the r²SCAN and rev-vdW-DF2 values are VASP's, shifted by our DFT code's difference from it on single points in r²SCAN. The HSE06 value comes from the same code and supercells as its levels, with no dispersion forces. The rev-vdW-DF2 value comes from single points in VASP on r²SCAN's structures and spins, at each charge within 0.5 eV of the lowest in r²SCAN. HSE06's and rev-vdW-DF2's formation energies haven't been checked against measurements.", "r²SCAN": {"program": "VASP, shifted towards our DFT code", "charge": 0, "energy_eV": 8.66}, "HSE06": {"program": "our DFT code", "charge": 0, "energy_eV": 8.55, "by_charge_with_fermi_level_at_valence_band_top_eV": {"+3": 7.69, "+2": 7.75, "+1": 8.1, "0": 8.55, "−1": 9.55}}, "rev-vdW-DF2": {"program": "VASP, shifted towards our DFT code", "charge": 0, "energy_eV": 8.36}, "agreement": {"on_the_sign": "they agree", "spread_eV": 0.3, "spread_as_percent_of_the_mean_size": 4}}, "explaining_quantities": {"about": "These are for the first supercell, and the charges that came out stable, except those whose energy is only an estimate. Each functional relaxes from the last one's structure, and stops once it's predicted to gain under 8 meV more (16 in r²SCAN, after its first step), so distances may be a few hundredths of an Å off its own minimum, or still the last one's. One k-point can split bonds that should be equal, by as much as 6% for a soft centre in a narrow gap, and so a splitting of that size doesn't show a real distortion. A guest's move off its site may be false too. Orbitals are Kohn–Sham ones at the supercell's one k-point, which misses the band edges, and count from that functional's own valence-band top with no correction for the cell's charge, so they aren't transition levels. The nearest atoms needn't all be bonded.", "host_band_edges_on_r²SCAN's_structure_with_the_mean_potentials_aligned": {"r²SCAN": {"valence_band_top_eV": 0.0, "conduction_band_bottom_eV": 1.44}, "HSE06": {"valence_band_top_eV": -0.38, "conduction_band_bottom_eV": 1.58}}, "host_static_permittivity_in_r²SCAN_principal_values": [8.8, 8.8, 8.8], "r²SCAN": {"moments_and_shares": "within VASP's atomic spheres", "by_charge": {"+3": {"no_atom_moved_in_this_functional": true, "nearest_atoms_Å": {"P": [2.21, 2.22, 2.23, 2.24]}, "largest_move_of_a_host_atom_Å": 3.29, "the_cell's_moment_μB": 0, "highest_filled_orbital": {"eV": -0.47, "percent_on_the_guest": 2}, "lowest_empty_orbital": {"eV": 1.22, "percent_on_the_guest": 7}}, "+2": {"nearest_atoms_Å": {"P": [2.21, 2.22, 2.25, 2.37], "B": [2.31]}, "largest_move_of_a_host_atom_Å": 2.69, "the_cell's_moment_μB": 1, "moment_on_the_guest_μB": 0.03, "highest_filled_orbital": {"eV": 0.06, "percent_on_the_guest": 8}, "lowest_empty_orbital": {"eV": 0.75, "percent_on_the_guest": 11}}, "0": {"nearest_atoms_Å": {"B": [2.04, 2.05, 2.05, 2.06]}, "largest_move_of_a_host_atom_Å": 2.74, "the_cell's_moment_μB": 1, "moment_on_the_guest_μB": 0.02, "highest_filled_orbital": {"eV": 0.6, "percent_on_the_guest": 4}, "lowest_empty_orbital": {"eV": 1.39, "percent_on_the_guest": 4}}, "-1": {"nearest_atoms_Å": {"B": [2.05, 2.05, 2.06, 2.07]}, "largest_move_of_a_host_atom_Å": 2.82, "the_cell's_moment_μB": 0, "highest_filled_orbital": {"eV": 0.46, "percent_on_the_guest": 2}, "lowest_empty_orbital": {"eV": 1.89, "percent_on_the_guest": 1}}}}, "HSE06": {"moments_and_shares": "Hirshfeld's and Voronoi's, in our DFT code", "by_charge": {"+3": {"nearest_atoms_Å": {"P": [2.21, 2.22, 2.23, 2.23]}, "largest_move_of_a_host_atom_Å": 3.29, "the_cell's_moment_μB": 0, "highest_filled_orbital": {"eV": -0.55, "percent_on_the_guest": 2}, "lowest_empty_orbital": {"eV": 1.78, "percent_on_the_guest": 5}}, "+2": {"nearest_atoms_Å": {"P": [2.21, 2.22, 2.25, 2.37], "B": [2.3]}, "largest_move_of_a_host_atom_Å": 2.69, "the_cell's_moment_μB": 1, "moment_on_the_guest_μB": 0.11, "highest_filled_orbital": {"eV": 0.14, "percent_on_the_guest": 8}, "lowest_empty_orbital": {"eV": 1.24, "percent_on_the_guest": 10}}, "+1": {"nearest_atoms_Å": {"B": [2.0, 2.01, 2.02, 2.03]}, "largest_move_of_a_host_atom_Å": 3.16, "the_cell's_moment_μB": 0, "highest_filled_orbital": {"eV": -0.33, "percent_on_the_guest": 2}, "lowest_empty_orbital": {"eV": 1.58, "percent_on_the_guest": 2}}, "0": {"nearest_atoms_Å": {"B": [2.03, 2.04, 2.05, 2.05]}, "largest_move_of_a_host_atom_Å": 2.74, "the_cell's_moment_μB": 1, "moment_on_the_guest_μB": 0.03, "highest_filled_orbital": {"eV": 0.71, "percent_on_the_guest": 2}, "lowest_empty_orbital": {"eV": 1.88, "percent_on_the_guest": 2}}, "-1": {"nearest_atoms_Å": {"B": [2.05, 2.05, 2.05, 2.06]}, "largest_move_of_a_host_atom_Å": 2.82, "the_cell's_moment_μB": 0, "highest_filled_orbital": {"eV": 0.45, "percent_on_the_guest": 2}, "lowest_empty_orbital": {"eV": 2.4, "percent_on_the_guest": 1}}}}, "DD-RSH-CAM": {"moments_and_shares": "Hirshfeld's and Voronoi's, in our DFT code", "by_charge": {"+3": {"nearest_atoms_Å": {"P": [2.21, 2.22, 2.23, 2.24]}, "largest_move_of_a_host_atom_Å": 3.29, "the_cell's_moment_μB": 0, "highest_filled_orbital": {"eV": -0.54, "percent_on_the_guest": 2}, "lowest_empty_orbital": {"eV": 1.81, "percent_on_the_guest": 5}}, "+2": {"nearest_atoms_Å": {"P": [2.21, 2.22, 2.25, 2.37], "B": [2.3]}, "largest_move_of_a_host_atom_Å": 2.69, "the_cell's_moment_μB": 1, "moment_on_the_guest_μB": 0.11, "highest_filled_orbital": {"eV": 0.13, "percent_on_the_guest": 8}, "lowest_empty_orbital": {"eV": 1.28, "percent_on_the_guest": 9}}, "+1": {"nearest_atoms_Å": {"B": [2.0, 2.01, 2.02, 2.03]}, "largest_move_of_a_host_atom_Å": 3.16, "the_cell's_moment_μB": 0, "highest_filled_orbital": {"eV": -0.33, "percent_on_the_guest": 2}, "lowest_empty_orbital": {"eV": 1.64, "percent_on_the_guest": 2}}, "0": {"nearest_atoms_Å": {"B": [2.04, 2.04, 2.05, 2.05]}, "largest_move_of_a_host_atom_Å": 2.73, "the_cell's_moment_μB": 1, "moment_on_the_guest_μB": 0.03, "highest_filled_orbital": {"eV": 0.69, "percent_on_the_guest": 2}, "lowest_empty_orbital": {"eV": 1.9, "percent_on_the_guest": 2}}, "-1": {"nearest_atoms_Å": {"B": [2.05, 2.05, 2.05, 2.07]}, "largest_move_of_a_host_atom_Å": 2.81, "the_cell's_moment_μB": 0, "highest_filled_orbital": {"eV": 0.42, "percent_on_the_guest": 2}, "lowest_empty_orbital": {"eV": 2.39, "percent_on_the_guest": 1}}}}}, "structure": {"host": {"relaxed_in": "r²SCAN", "relaxed_by": "our DFT code", "cell": {"a": 4.536}, "sites": [["B", "4a", 0, 0, 0], ["P", "4c", 0.25, 0.25, 0.25]], "starting_structure": "a measured one from the Crystallography Open Database"}, "defect_in_r²SCAN": {"supercell_vectors_Å": [[-6.804, 0.0, 6.804], [0.0, 6.804, 6.804], [-6.804, 6.804, 0.0]], "the_16_nearest_atoms_from_the_guest_by_charge_Å": {"+3": [["P", 1.3, 1.26, 1.27], ["P", -1.25, 1.28, -1.3], ["P", 1.3, -1.29, -1.27], ["P", -1.14, -1.53, 1.17], ["B", 0.08, 2.26, -2.29], ["B", -2.25, -0.03, -2.31], ["B", 2.33, 2.25, -0.04], ["B", -2.19, 0.76, 2.26], ["B", -2.23, 2.36, -0.04], ["B", 2.33, -0.04, 2.28], ["B", 0.03, -2.31, -2.3], ["B", 0.07, 2.36, 2.27], ["B", 2.34, -2.3, 0.02], ["B", 2.34, -0.02, -2.31], ["B", -2.26, -2.39, -0.08], ["B", 0.12, -2.38, 2.31]], "+2": [["P", 1.53, 1.2, 1.04], ["P", -1.04, 1.21, -1.54], ["P", -1.0, -1.77, 0.97], ["B", -1.54, 0.54, 1.63], ["P", 1.42, -1.29, -1.4], ["B", -2.1, -0.84, 2.06], ["B", -2.04, 2.29, -0.3], ["B", 0.33, 2.31, 2.06], ["B", -2.02, -0.11, -2.54], ["B", 2.55, -0.11, 2.04], ["B", 0.34, -2.51, 2.08], ["B", -2.06, -2.55, -0.35], ["B", 0.3, 2.16, -2.52], ["B", 2.54, 2.15, -0.27], ["P", -3.14, 1.15, 0.79], ["B", 0.24, -2.37, -2.5]], "0": [["B", 1.18, -1.16, 1.18], ["B", -1.17, 1.18, 1.2], ["B", 1.21, 1.19, -1.16], ["B", -1.16, -1.32, -1.06], ["P", -1.56, 0.98, -1.99], ["P", 0.02, -2.25, 2.29], ["P", 2.29, 0.01, -2.25], ["P", 0.0, -2.29, -2.26], ["P", -2.26, 0.0, 2.29], ["P", 2.28, 0.0, 2.28], ["P", 0.01, 2.27, 2.29], ["P", 2.29, 2.27, 0.02], ["P", 2.29, -2.27, 0.02], ["P", -2.27, 2.3, 0.04], ["P", -2.26, -2.35, 0.08], ["P", 0.16, 2.41, -2.28]], "-1": [["B", -1.19, 1.15, 1.2], ["B", -1.21, -1.22, -1.11], ["B", 1.15, -1.19, 1.21], ["B", 1.03, 1.06, -1.44], ["P", 1.86, 1.84, 0.91], ["P", 2.23, -2.3, 0.03], ["P", -2.31, -0.06, -2.23], ["P", -2.3, 2.24, 0.03], ["P", -0.04, -2.32, -2.24], ["P", -2.3, -0.03, 2.27], ["P", -0.04, -2.3, 2.27], ["P", 2.21, -0.12, -2.36], ["P", -0.08, 2.25, -2.33], ["P", -0.07, 2.25, 2.37], ["P", -2.33, -2.33, 0.01], ["P", 2.26, -0.11, 2.43]]}}}, "notes": {"on all the methods": ["Charges from +3 to −3 were calculated, in a supercell of 54 atoms whose images lie 9.6 Å apart. There, at one mean-value k-point, away from Γ, VASP relaxed 64 defect structures with PBEsol, and then, with r²SCAN, the best at each charge that the defect held. A relaxation stops, often at its first step in the second functional, once it is predicted to gain under 4 meV more in the first or 8 meV in the second (16 after its first step), and that gain is counted. One that runs out of steps may have up to 50 meV left. The size correction (after Kumagai and Oba) uses a static permittivity of 8.8. Of the structures in PBEsol, 36 began from random places, at charges of +1, 0 and −1. Where PBEsol left other forms near the best there, the lowest few were relaxed in r²SCAN too. Last, five in PBEsol began from the best structure of a nearby charge. That stage found no clearly lower state that is counted. After all that, five more structures were supplied, since other runs of ours suggested a lower state or a further stable charge. At +3, +2, +1, 0 and −1 there were five that we had reached by relaxations, at this charge or others, from a starting structure with the guest in a host atom's place and that atom beside it. Each was relaxed in r²SCAN in the first supercell and, if it was sound there, in the larger one, which decides. That lowered r²SCAN's own state by 0.58 eV at +1, 0.78 eV at 0 and 0.91 eV at −1. At +3 and +2 it gave the only state that the defect holds by itself in r²SCAN. This study's search in PBEsol hadn't reached +3 and +2. Each form that we had reached so was also tried in PBEsol at any nearby charge where it seemed promising, and only the best were supplied.", "But for what was supplied, only its likeliest places and some random ones were calculated, so a lower one may have been missed.", "A guest that takes a host atom's site, and leaves that atom between the others, can count as this defect too, but the search often misses such forms. The values aren't compared with those of the two as separate defects, which may cost less.", "At a charge of +3 and +2 it has in effect taken one B's site in the first supercell, so the atom without a site is the host's.", "At a charge of −1 the larger supercell changed the energy by far more than is usual, so the two cells may have relaxed to different structures, and the energies and levels there are less sure.", "Only the nearest neighbours are listed, so longer bonds may be left out.", "Every value leaves out spin–orbit coupling, which in r²SCAN hardly changes the host's gap.", "The host was relaxed with its symmetry kept. On a coarser k-mesh that both codes took, VASP's gap with the supercell's PAW files differs from our DFT code's in HSE06 by −0.009 eV (−0.5%), and in DD-RSH-CAM by +0.012 eV (+0.6%).", "DD-RSH-CAM's share of exact exchange comes from the electronic permittivity in r²SCAN, and wasn't made self-consistent. Fitted to the screening in the random-phase approximation on r²SCAN's bands, its inverse range is 1.42 Å⁻¹.", "The search can still miss a lower structure. In 91 settled defects of a random sample, twelve further random starting structures at each charge that they held lowered the least energy at some Fermi level by over 0.1 eV in 11, in r²SCAN's first supercell. The median of those falls was 0.4 eV (17% of the gap), and the largest 1.9 eV. Counting unstable charges too, 27 of 424 states fell by over 0.1 eV. This record's values include no such further random structures.", "To scale any error here, 0.1 eV is 5.1% of this crystal's gap in HSE06. The tests and other runs of ours that the methods' notes cite mostly used earlier builds of the programs."], "on r²SCAN": ["Aligned by the mean electrostatic potential, HSE06's valence-band top lies 0.38 eV below r²SCAN's, and its conduction-band bottom 0.14 eV above r²SCAN's, whose gap is 1.44 eV with the supercell's settings. Unless it is said below, a deep level stays put while those edges move, so its depth changes by that edge's shift.", "With r²SCAN, VASP also relaxed the states that are stable or nearly so in a larger supercell, of 128 atoms whose images lie 12.8 Å apart, and corrected them likewise. That changed their energies by −0.46 eV at +3, −0.57 eV at +2, +0.22 eV at +1, −0.36 eV at 0 and −0.56 eV at −1. In that cell they and the perfect crystal were last relaxed with four k-points in place of one, which by itself changed their energies by up to 0.13 eV. The results include those changes, while the structures and the relaxation that follows a capture are the first cell's. Any other charge takes the change of the nearest one that was repeated. Counting from the valence-band top, the first cell alone gave (+1/0) at 1.02 eV; (0/−1) at 1.36 eV. A still larger cell might move (+3/+2), (+2/0), (0/−1) and the formation energy by up to as much again, either way.", "The level (+2/0) takes more than one electron at once, but there the charge +1 lies 0.06 eV higher, so near that a negative U isn't shown.", "At a charge of −1, it has 4 B at 2.06 Å, and one P atom has moved 2.8 Å away from it, and two P have formed a bond of 1.99 Å. At a charge of 0, with one unpaired electron and 41% of the atoms' spin on one P, it has 4 B at 2.05 Å, and one P atom has moved 2.7 Å away from it, and two P have formed a bond of 2.02 Å. At a charge of +2, with one unpaired electron and 45% of the atoms' spin on one B and one P, it has 4 P at 2.21 to 2.37 Å and 1 B at 2.31 Å, and one B atom has moved 2.7 Å away from it. At a charge of +3, it has 4 P at 2.22 Å, and one B atom has moved 3.3 Å away from it.", "At a charge of +1 it or the atoms near it can rearrange, but the best such structure that was found misses being stable by 0.06 eV where it comes nearest: it has 4 B at 2.00 to 2.03 Å, and one P atom has moved 3.1 Å away from it, and two P have formed a bond of 2.01 Å.", "At a charge of −1 the defect can capture a hole from the valence-band top, which frees 1.15 eV. The atoms then move, by 1.5 amu^½ Å in mass-weighted distance, and give 0.22 eV to phonons. By the forces that set off that motion, the phonons' mean energy is 48 meV. Any error in HSE06's gap passes into these energies. The two charges' structures weren't found in matching places and orientations, and copies that are alike in the crystal can differ in energy in this supercell at its one k-point. So the final state was relaxed again from its copy nearest the initial structure, and ended 0.12 eV higher. The forces lead towards that copy, so the relaxation and distance above are to it. In our tests of an earlier version of this method in GaN, emission peaks were 0.15 to 0.9 eV too low, or 4 to 26% of its gap. In r²SCAN a larger supercell with four k-points makes the relaxation energy 32% lower. If the defect's level is nearly degenerate, those four can hide a real Jahn–Teller distortion, and that cell's value may itself be too low. Neither cell's value is known to be right. This capture's own is the first cell's, so it and the distance, Huang–Rhys factor, barrier and emission that go with it can't be trusted. The zero-phonon line doesn't depend on it.", "That near the valence-band top, and at so high a charge, (+3/+2) may not lie in the gap at all, given the error of the correction for the cell's size. The study stops at a charge of +3, though the defect may have more electrons to lose. So a level may be missing, and the formation energy too high where the Fermi level is low.", "With the Fermi level at the valence-band top, the formation energy is 13.76 eV at a charge of −2 and 17.30 eV at −3. By these runs those charges are never stable, and in a larger cell the defect may not keep them.", "The size correction reaches 2.9 eV in the first supercell, so the energy at a charge of +3 is less sure. The level (+3/+2) lies inside r²SCAN's own valence band, and would leave the gap if it moved with that edge to HSE06's.", "The chemical potentials rest on energies at 0 K in r²SCAN, by our DFT code, of the elements, the host and any competing phases, each relaxed within its symmetry and searched for lower magnetic states in small cells. Those phases were picked from lists of known and predicted crystals by earlier calculations and learned potentials' estimates, so one may have been missed. Unmeasured cells that seem to be only the host with a little of the guest weren't counted.", "At a charge of 0 and −1 it has in effect taken one P's site in the first supercell, so the atom without a site is the host's."], "on HSE06": ["Our DFT code then relaxed the perfect cell and ten of the defect's structures in HSE06, on the same lattice. The perfect cell's atoms hardly moved. The valence-band top is the perfect cell's highest level, moved by HSE06's step from its k-point to the true top, and the gap of 2.0 eV is HSE06's by our DFT code.", "At each structure's end our DFT code searched for a lower electronic state, with the net spin free. The atoms were held in that search, so it can miss a state that is lower only once they have moved. For the states that count it found none more than 0.03 eV lower.", "Last, this hybrid relaxed the defect straight from each supplied structure. At +3, +2, +1, 0 and −1 that gave the state that counts, whose gain on relaxing is from there.", "With r²SCAN, VASP also relaxed the states that are stable or nearly so in a larger supercell, of 128 atoms whose images lie 12.8 Å apart, and corrected them likewise. That changed their energies by −0.46 eV at +3, −0.57 eV at +2, +0.22 eV at +1, −0.36 eV at 0 and −0.56 eV at −1. In that cell they and the perfect crystal were last relaxed with four k-points in place of one, which by itself changed their energies by up to 0.13 eV. HSE06 wasn't run in that cell, and its energies at those charges are given the same changes. A still larger cell might move a level by up to as much again, either way. Any other charge takes the change of the nearest one that was repeated.", "As the Fermi level rises through the gap, the defect's charge goes from +3 to +2, then +1, then 0, then −1. (+3/+2) lies 0.06 eV above the valence-band top and 1.90 eV below the conduction-band bottom. (+2/+1) lies 0.35 eV above the valence-band top and 1.62 eV below the conduction-band bottom. (+1/0) lies 0.45 eV above the valence-band top and 1.51 eV below the conduction-band bottom. (0/−1) lies 1.01 eV above the valence-band top and 0.95 eV below the conduction-band bottom.", "Counting from the valence-band top, the study from r²SCAN's energies, in the same gap, has (+3/+2) at 0.12 eV; (+2/0) at 0.50 eV; (0/−1) at 1.15 eV.", "At a charge of −1, it has 4 B at 2.05 Å, and one P atom has moved 2.8 Å away from it, and two P have formed a bond of 1.98 Å. At a charge of 0, with one unpaired electron and 32% of the atoms' spin on one P, it has 4 B at 2.04 Å, and one P atom has moved 2.7 Å away from it, and two P have formed a bond of 2.01 Å. At a charge of +1, it has 4 B at 2.00 to 2.03 Å, and one P atom has moved 3.2 Å away from it, and two P have formed a bond of 2.01 Å. At a charge of +2, with one unpaired electron and 52% of the atoms' spin on one B, two P and one As, it has 4 P at 2.21 to 2.37 Å and 1 B at 2.30 Å, and one B atom has moved 2.7 Å away from it. At a charge of +3, it has 4 P at 2.22 Å, and one B atom has moved 3.3 Å away from it.", "In HSE06 some of the charge is in a band at a charge of −2, so that state is left out.", "The defect's own relaxation in HSE06 gained 0.01 eV at +3, 0.01 eV at +2, 0.01 eV at +1, 0.02 eV at 0, 0.01 eV at −1 and 0.01 eV at −3.", "At a charge of −1 the defect can capture a hole from the valence-band top, which frees 1.01 eV. The atoms then move, by 1.5 amu^½ Å in mass-weighted distance, and give 0.22 eV to phonons. By the forces that set off that motion, the phonons' mean energy is 50 meV. Any error in HSE06's gap passes into these energies. The two charges' structures weren't found in matching places and orientations, and copies that are alike in the crystal can differ in energy in this supercell at its one k-point. So the final state was relaxed again from its copy nearest the initial structure, and ended 0.13 eV higher. The forces lead towards that copy, so the relaxation and distance above are to it. This hybrid's light, as it's calculated here, wasn't checked against measurement. In r²SCAN a larger supercell with four k-points makes the relaxation energy 32% lower. If the defect's level is nearly degenerate, those four can hide a real Jahn–Teller distortion, and that cell's value may itself be too low. Neither cell's value is known to be right. This capture's own is the first cell's, so it and the distance, Huang–Rhys factor, barrier and emission that go with it can't be trusted. The zero-phonon line doesn't depend on it.", "That near the valence-band top, and at so high a charge, (+3/+2) may not lie in the gap at all, given the error of the correction for the cell's size. The study stops at a charge of +3, though the defect may have more electrons to lose. So a level may be missing where the Fermi level is low.", "The charge +1 is stable by only 0.05 eV, which is within this method's error, so it may not be stable at all.", "The search can miss holes that are trapped on separate anions, and the hybrid was given a further start for them only where its notes say so, on one choice of atoms. So a state with several holes may lie lower than any here, by some tenths of an eV or more, which would move or add levels on the valence band's side.", "At a charge of +1, 0 and −1 it has in effect taken one P's site in the first supercell, so the atom without a site is the host's."], "on DD-RSH-CAM": ["Our DFT code then relaxed the perfect cell and ten of the defect's structures in DD-RSH-CAM, on the same lattice. The perfect cell's atoms hardly moved. The valence-band top is the perfect cell's highest level, moved by DD-RSH-CAM's step from its k-point to the true top, and the gap of 2.0 eV is DD-RSH-CAM's by our DFT code. DD-RSH-CAM's share of exact exchange falls from 100% at short range to 11% at long range, which is the inverse of the crystal's electronic permittivity, and is half way between at 0.3 Å.", "At each structure's end our DFT code searched for a lower electronic state, with the net spin free. The atoms were held in that search, so it can miss a state that is lower only once they have moved. For the states that count it found none more than 0.03 eV lower.", "Last, this hybrid relaxed the defect straight from each supplied structure. At +3, +2, +1, 0 and −1 that gave the state that counts, whose gain on relaxing is from there.", "With r²SCAN, VASP also relaxed the states that are stable or nearly so in a larger supercell, of 128 atoms whose images lie 12.8 Å apart, and corrected them likewise. That changed their energies by −0.46 eV at +3, −0.57 eV at +2, +0.22 eV at +1, −0.36 eV at 0 and −0.56 eV at −1. In that cell they and the perfect crystal were last relaxed with four k-points in place of one, which by itself changed their energies by up to 0.13 eV. DD-RSH-CAM wasn't run in that cell, and its energies at those charges are given the same changes. A still larger cell might move a level by up to as much again, either way. Any other charge takes the change of the nearest one that was repeated.", "As the Fermi level rises through the gap, the defect's charge goes from +3 to +2, then +1, then 0, then −1. (+3/+2) lies 0.06 eV above the valence-band top and 1.89 eV below the conduction-band bottom. (+2/+1) lies 0.30 eV above the valence-band top and 1.65 eV below the conduction-band bottom. (+1/0) lies 0.48 eV above the valence-band top and 1.47 eV below the conduction-band bottom. (0/−1) lies 1.05 eV above the valence-band top and 0.91 eV below the conduction-band bottom.", "Counting from the valence-band top, the study from r²SCAN's energies, in HSE06's gap of 2.0 eV, has (+3/+2) at 0.12 eV; (+2/0) at 0.50 eV; (0/−1) at 1.15 eV. That puts (+3/+2) 1.85 eV, (+2/0) 1.46 eV and (0/−1) 0.81 eV below HSE06's conduction-band bottom.", "At a charge of −1, it has 4 B at 2.05 Å, and one P atom has moved 2.8 Å away from it, and two P have formed a bond of 1.99 Å. At a charge of 0, with one unpaired electron and 31% of the atoms' spin on one P, it has 4 B at 2.05 Å, and one P atom has moved 2.7 Å away from it, and two P have formed a bond of 2.02 Å. At a charge of +1, it has 4 B at 2.00 to 2.03 Å, and one P atom has moved 3.2 Å away from it, and two P have formed a bond of 2.01 Å. At a charge of +2, with one unpaired electron and 52% of the atoms' spin on one B, two P and one As, it has 4 P at 2.21 to 2.37 Å and 1 B at 2.30 Å, and one B atom has moved 2.7 Å away from it. At a charge of +3, it has 4 P at 2.23 Å, and one B atom has moved 3.3 Å away from it.", "In DD-RSH-CAM some of the charge is in a band at a charge of −2, so that state is left out.", "The defect's own relaxation in DD-RSH-CAM gained 0.01 eV at +3, 0.01 eV at +2, 0.01 eV at +1, 0.02 eV at 0, 0.01 eV at −1 and 0.01 eV at −3.", "At a charge of −1 the defect can capture a hole from the valence-band top, which frees 1.05 eV. The atoms then move, by 1.1 amu^½ Å in mass-weighted distance, and give 0.19 eV to phonons. By the forces that set off that motion, the phonons' mean energy is 53 meV. Any error in DD-RSH-CAM's gap passes into these energies. The two charges' structures weren't found in matching places and orientations, and copies that are alike in the crystal can differ in energy in this supercell at its one k-point. So the final state was relaxed again from its copy nearest the initial structure, and ended 0.19 eV higher. The forces lead towards that copy, so the relaxation and distance above are to it. This hybrid's light, as it's calculated here, wasn't checked against measurement. In r²SCAN a larger supercell with four k-points makes the relaxation energy 32% lower. If the defect's level is nearly degenerate, those four can hide a real Jahn–Teller distortion, and that cell's value may itself be too low. Neither cell's value is known to be right. This capture's own is the first cell's, so it and the distance, Huang–Rhys factor, barrier and emission that go with it can't be trusted. The zero-phonon line doesn't depend on it.", "That near the valence-band top, and at so high a charge, (+3/+2) may not lie in the gap at all, given the error of the correction for the cell's size. The study stops at a charge of +3, though the defect may have more electrons to lose. So a level may be missing where the Fermi level is low.", "The charge +1 is stable by only 0.09 eV, which is within this method's error, so it may not be stable at all.", "The search can miss holes that are trapped on separate anions, and the hybrid was given a further start for them only where its notes say so, on one choice of atoms. So a state with several holes may lie lower than any here, by some tenths of an eV or more, which would move or add levels on the valence band's side.", "At a charge of +1, 0 and −1 it has in effect taken one P's site in the first supercell, so the atom without a site is the host's."]}, "run_times": ["HSE06 single point, with a search for lower states, in our DFT code (54 atoms): 39 s on 8 vCPUs (AMD EPYC).", "HSE06 relaxation, with a search for lower states, in our DFT code, 6 runs (54 to 55 atoms): 28 to 95 s each on 8 vCPUs (AMD EPYC, Intel Xeon).", "HSE06 band edges of the host in our DFT code (2 atoms): 4 s on 16 vCPUs (AMD EPYC).", "DD-RSH-CAM single point, with a search for lower states, in our DFT code (54 atoms): 41 s on 8 vCPUs (AMD EPYC).", "DD-RSH-CAM relaxation, with a search for lower states, in our DFT code, 6 runs (54 to 55 atoms): 19 to 125 s each on 8 vCPUs (AMD EPYC, Intel Xeon).", "DD-RSH-CAM band edges of the host in our DFT code (2 atoms): 5 s on 16 vCPUs (AMD EPYC).", "HSE06 relaxation, with a search for lower states, in our DFT code, 6 runs (55 atoms): 11 to 18 s each on one H100.", "HSE06 single point, with a search for lower states, in our DFT code (55 atoms): 11 s on one H100.", "DD-RSH-CAM relaxation, with a search for lower states, in our DFT code, 6 runs (55 atoms): 15 to 21 s each on one H100.", "DD-RSH-CAM single point, with a search for lower states, in our DFT code (55 atoms): 14 s on one H100.", "HSE06 single point of a reference in our DFT code (2 atoms): 28 s on 8 vCPUs (AMD EPYC).", "r²SCAN single point, with a search for lower states, in our DFT code, 5 runs (54 to 55 atoms): 20 to 34 s each on 8 vCPUs (AMD EPYC, AMD EPYC 9755).", "r²SCAN single point of a reference in our DFT code (2 atoms): 5 s on 8 vCPUs (AMD EPYC).", "G₀W₀ of the host in our DFT code (2 atoms): 19 s on 16 vCPUs (Intel Xeon).", "G₀W₀ of a doped supercell in our DFT code, 2 runs (55 atoms): 22 s each on 16 vCPUs (Intel Xeon)."]}